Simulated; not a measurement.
{"formula": "KCoNp2S4", "space_group": "Cmcm", "property": "Mössbauer parameters", "of": {"nucleus": "237Np"}, "method": {"name": "r²SCAN", "program": "dft", "known_error": "In our tests its isomer shifts missed 6 measured ones by 6 mm/s on average, of a range of 92."}, "notes": ["The parameters are for atoms at rest. They are calculated with harder PAW data than usual. Velocities are for the γ ray of 59.54 keV. The coupling is eQVzz, for the ground level's tabulated quadrupole moment Q of +3886 mb (Stone, IAEA, INDC(NDS)-0833, 2021).", "The isomer shift is against NpAl₂, from the density at the nucleus by a straight line that is fitted to the measured shifts of 6 sites. So few sites, of which only one is in a metal, make the known error itself unsure. The one of Np(VI) was missed by 16 mm/s when it was left out of the fit. We haven't compared this nucleus's calculated couplings with measured ones.", "Spin–orbit coupling is left out, which can move the gradients at and beside Np. In our tests it moved some heavy elements' by next to nothing, and Bi's in Bi₂Se₃ by over half.", "The gradients are those of the magnetic state, whose order, uneven filling of the orbitals or slight distortion can give a site a gradient or an asymmetry that the structure's symmetry forbids.", "The remaining notes are on the crystal's structure and ground state.", "A partly filled 5f shell has several states in r²SCAN, and a calculation can end in one that is up to 0.1 eV per atom above the lowest, with another gap and another ranking of the magnetic orders.", "The ground state's moments on neptunium are the spins alone, without the orbital moments that spin–orbit coupling brings. The real moments on neptunium, and their order, may be quite different, or they may vanish.", "r²SCAN puts the filled 5f levels of neptunium too high and the empty ones too low, so the real gap may be much wider than r²SCAN's.", "The ground state's band edges weren't searched for again with spin–orbit coupling, so its gap with that may be too wide. The ground state's two gaps alone don't show whether spin–orbit coupling has inverted the bands.", "With spin–orbit coupling a gap in r²SCAN is usually too narrow, unless the bands are inverted, so it needn't be nearer the real one than the gap without.", "r²SCAN can choose the wrong magnetic order, or give one to a crystal that really has none.", "r²SCAN puts the magnetic metals Cr, Fe and Co too low in energy beside many of their compounds, so this crystal's energy above the hull may be too high."], "caution": "The crystal's structure or ground state is in some doubt; see the notes after the results.", "values": {"sites": {"Np": {"isomer_shift_mm_per_s": 24, "quadrupole_coupling_mm_per_s": null}}}, "structure": {"cell": {"a": 4.007, "b": 13.851, "c": 13.906}, "sites": [["K", "4c", 0, 0.0992, 0.25], ["Co", "4c", 0, 0.826, 0.25], ["Np", "8f", 0, 0.3655, 0.0621], ["S", "4a", 0, 0, 0], ["S", "4c", 0, 0.4241, 0.25], ["S", "8f", 0, 0.2645, 0.6141]], "relaxed_in": "r²SCAN", "starting_structure": "a calculated one from the Alexandria database"}, "ground_state": {"method": "r²SCAN", "program": "dft", "energy_above_hull_meV_per_atom": 41, "magnetic_order": "antiferromagnetic"}, "notes_on_the_results": {"notes": ["At Np the calculation gives a quadrupole coupling eQVzz of −7.48 mm/s, from Vzz = −3.82 at 78° to its shortest bond (to S) and η = 0.32, with Vzz in 10²¹ V/m².", "No quadrupole coupling is given as a value, since the f shell may be partly filled, and this calculation can't be relied on for which of its orbitals are filled.", "No hyperfine field is given, since at Np it usually comes mostly from the 5f electrons' orbital moment, which needs spin–orbit coupling.", "The remaining notes are on the crystal's structure and ground state.", "In its magnetic order, a distortion shifts atoms by up to 0.02 Å, which is averaged out in the structure that is given."]}, "run_times": {"this_property": ["r²SCAN single point with electric field gradients, with its SCF unconverged, 2 runs (32 atoms, 120 k-points, spin-polarised, 800 eV cutoff): 9.7 to 31 min each on 32 vCPUs.", "r²SCAN single point with electric field gradients (32 atoms, 120 k-points, spin-polarised, 800 eV cutoff): 51 min on 32 vCPUs (AMD EPYC).", "Together these used 49 vCPU-hours."]}}